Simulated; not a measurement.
{"formula": "Hf2ZrNbO", "space_group": "P4/mmm", "property": "electric field gradients and quadrupole couplings", "method": {"name": "r²SCAN", "program": "dft", "known_error": "In our tests on 74 crystals, 83 quadrupole couplings of various elements lay typically 10% from the measured ones, and within 25% four times in five, though small ones can be far off."}, "notes": ["The gradients are for atoms at rest. Vzz is the tensor's principal value of largest size. A coupling is the size of eQVzz/h, for the isotope's tabulated quadrupole moment Q (Stone, IAEA, INDC(NDS)-0833, 2021).", "Spin–orbit coupling is left out, which can move the gradients at and beside Hf. In our tests it moved some heavy elements' by next to nothing, and Bi's in Bi₂Se₃ by over half."], "caution": "Some of these results are doubtful; see the notes after them.", "values": {"sites": {"Hf": {"Vzz_1e21_V_per_m2": 8.39, "asymmetry": 0.16, "isotope": "177Hf", "quadrupole_coupling_size_MHz": 684, "highest_NQR_line_MHz": 146}, "Zr": {"Vzz_1e21_V_per_m2": 3.5, "asymmetry": 0.0, "isotope": "91Zr", "quadrupole_coupling_size_MHz": 14.9, "highest_NQR_line_MHz": 4.47}, "Nb": {"Vzz_1e21_V_per_m2": -1.47, "asymmetry": 0.0, "Vzz_axis": "along c", "isotope": "93Nb", "quadrupole_coupling_size_MHz": 11.4, "highest_NQR_line_MHz": 1.9}, "O": {"Vzz_1e21_V_per_m2": 0.01}}}, "structure": {"cell": {"a": 4.424, "c": 4.523}, "sites": [["Hf", "2e", 0, 0.5, 0.5], ["Zr", "1a", 0, 0, 0], ["Nb", "1c", 0.5, 0.5, 0], ["O", "1b", 0, 0, 0.5]], "relaxed_in": "r²SCAN", "starting_structure": "a calculated one from the Alexandria database"}, "ground_state": {"method": "r²SCAN", "program": "dft", "energy_above_hull_meV_per_atom": 92, "magnetic_order": "none"}, "notes_on_the_results": {"notes": ["At Nb, a coarser mesh of k-points changes the gradient by 16%.", "By Löwdin's projections, Nb's d orbitals hold 4.35 electrons, and dxy + dx²−y² − (dxz + dyz)/2 − dz² is 0.00, with z along the axis of Vzz. These counts move charge from anions to cations, so they compare only between sites with like neighbours, and to about 0.03 electron. A positive imbalance makes Vzz more positive, but uneven p orbitals, which aren't counted, often outweigh it.", "At Hf, Zr and O, a coarser mesh of k-points may change the gradient by up to a quarter, or by 0.04 × 10²¹ V/m² where it is small.", "At O the asymmetry comes out as 0.00, and 17O's coupling and highest NQR line as 0.0063 and 0.0019 MHz. Only Vzz is given as a value, and it shows only that the gradient is near zero, since in a metal so small a one may be mostly the k-mesh's noise."]}, "run_times": {"this_property": ["r²SCAN single point with electric field gradients, 2 runs (5 atoms): 24 s (2,000 k-points) and 41 s (4,394 k-points) on 4 vCPUs (Intel Xeon).", "r²SCAN single point (5 atoms, 972 k-points): 15 s on 4 vCPUs (AMD EPYC).", "Together these used 5.3 vCPU-minutes."]}}